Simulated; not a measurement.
{"formula": "K2HfH6", "space_group": "P-62m", "property": "point defect", "of": {"defect": "Hf vacancy"}, "method": {"name": "HSE06 supercell at one k-point, with the atoms held where r²SCAN left them after a search in PBEsol, and corrected for its size", "program": "VASP 6.6.1, with our DFT code for the band gap and the permittivities, and pydefect 0.10.1 for the correction"}, "notes": ["Charges from +4 to −4 were calculated, in a supercell of 81 atoms whose images lie 9.8 Å apart. There, at one mean-value k-point, away from Γ, VASP relaxed 53 defect structures with PBEsol, and then, with r²SCAN, the best at each charge that the defect held. A relaxation stops, often at its first step in the second functional, once it is predicted to gain under 4 meV more in the first or 8 meV in the second, and that gain is counted. One that runs out of steps may have up to 50 meV left. The size correction (after Kumagai and Oba) uses a static permittivity of 5.9 to 8.9 by axis.", "Only the nearest neighbours are listed, so longer bonds may be left out.", "The remaining notes are on the crystal's structure and ground state.", "The gap in r²SCAN is typically 20 to 30% too narrow, by our tests."], "caution": "Some of these results are doubtful; see the notes after them.", "structure": {"cell": {"a": 6.318, "c": 3.257}, "sites": [["K", "2c", "1/3", "2/3", 0], ["Hf", "1b", 0, 0, 0.5], ["H", "3f", 0.1972, 0, 0], ["H", "3g", 0.6916, 0, 0.5]], "relaxed_in": "r²SCAN", "starting_structure": "a guess, made by putting other elements into another crystal's structure, and relaxing or resizing it with learned potentials"}, "values": {"host_band_gap_eV": 4.88, "stable_charges": [4, 2, 0, -2], "transition_levels": [{"charges": "+4/+2", "above_valence_band_eV": null, "below_conduction_band_eV": null}, {"charges": "+2/0", "above_valence_band_eV": 2.31, "below_conduction_band_eV": 2.57}, {"charges": "0/-2", "above_valence_band_eV": 3.86, "below_conduction_band_eV": 1.02}]}, "ground_state": {"method": "r²SCAN", "program": "our DFT code", "energy_above_hull_meV_per_atom": 0, "magnetic_order": "none"}, "notes_on_the_results": {"notes": ["VASP then ran HSE06 on eight of the defect's structures and on the perfect cell, with the atoms held. Those are the states that were stable in r²SCAN or might become so, and the hybrid hasn't tested any other charge. The valence-band top is the perfect cell's highest level, moved by r²SCAN's step from its k-point to the true top, and the gap of 4.9 eV is HSE06's by our DFT code. These values leave out spin–orbit coupling, which narrows the ground state's gap by 0.10 eV.", "A hybrid can put a charge's structures and spins in another order than r²SCAN does, and tends to favour bonds between anions. So any other one that r²SCAN had relaxed was to be repeated too, if by r²SCAN's differences of energy it would come within 0.2 eV of being stable in HSE06, within 0.5 eV at a charge that HSE06 hadn't yet run, or within 0.8 eV where it has more such bonds than r²SCAN's choice. That added five runs, at a charge of +4, +3, +2 and 0, but none of them changes the stable states.", "As the Fermi level rises through the gap, the defect's charge goes from +4 to +2, then 0, then −2. (+2/0) lies 2.31 eV above the valence-band top and 2.57 eV below the conduction-band bottom. It takes more than one electron at once (negative U), and there the charge +1 lies 0.47 eV higher. (0/−2) lies 3.86 eV above the valence-band top and 1.02 eV below the conduction-band bottom. It takes more than one electron at once (negative U), and there the charge −1 lies 0.69 eV higher.", "At a charge of −2, one H atom nearby moves 3.1 Å, into the empty site, and then has 1 H at 0.79 Å, while one other H atom moves 2.1 Å away from the site. At a charge of 0, one H atom nearby moves 3.5 Å, into the empty site, and then has 1 H at 0.80 Å, while one other H atom moves 2.3 Å, and 4 atoms have between them formed 2 H–H bonds of 0.81 Å. At a charge of +2, one H atom nearby moves 2.2 Å, into the empty site, and then has 1 H at 0.89 Å, while 3 other H atoms move 1.5 to 2.0 Å, and 4 atoms have between them formed 2 H–H bonds of 0.78 to 0.89 Å. At a charge of +4, one H atom nearby moves 2.7 Å, into the empty site, and then has 1 H at 0.82 Å, while 3 other H atoms move 1.9 to 2.5 Å, and 6 atoms have between them formed 3 H–H bonds of 0.80 to 0.88 Å.", "At a charge of +4, HSE06 leaves a force of 0.8 eV/Å, net of any in the perfect cell, on an atom, so that state might gain up to some tenths of an eV by relaxing.", "At a charge of −2 or above, the vacancy's holes can bond the anions around it in many ways. So further starting structures brought those anions together, or moved one towards the empty site. The most promising new structures, if any, were also relaxed in r²SCAN, and count where it finds them clearly lower. A still lower one isn't ruled out. That near the valence-band top, and at so high a charge, (+4/+2) may not lie in the gap at all, given the error of the correction for the cell's size.", "In the study in r²SCAN, the last hole at a charge of +4 is bound hardly more deeply, if at all, than one that traps itself in the perfect crystal, which gains 0.85 eV with its self-interaction avoided. So it may belong or pass to the host, and that charge may not be stable. HSE06 often makes so wide a gap too narrow, by a few tenths of an eV or, in the widest, by over 2 eV, so levels may lie further from one edge or both than is given, and one just inside the true gap may be missed.", "At one or more charges, the potentials at the distant atoms, on which the correction for the supercell's size is aligned, disagree among themselves. So that correction is unusually uncertain there, and the values that it's likeliest to spoil aren't given."], "on_the_method": {"known_error": "This sort of defect wasn't checked systematically, but donors' levels deeper than 0.1 eV were 0.3 eV from measured ones on average, and anion vacancies' 0.5 eV."}}, "run_times": {"this_property": ["Our DFT code, r²SCAN single point (9 atoms, 112 k-points): 7 s on 4 vCPUs (Intel Xeon).", "Our DFT code, HSE06 single point with band energies (9 atoms, 54 k-points, bands at 4 k-points): 17 s on 16 vCPUs (Intel Xeon).", "Our DFT code, r²SCAN single point with band energies (9 atoms, 225 k-points, bands at 4 k-points): 13 s on 4 vCPUs (Intel Xeon).", "Our DFT code, r²SCAN DFPT Γ-point phonons, permittivity and Born charges with their ground state (9 atoms, 112 k-points, further k-points of its own for the field's response): 12 s on 16 vCPUs (Intel Xeon).", "pydefect, finite-size charge corrections, 78 runs: 2 to 5 s each on 4 vCPUs, summing to 3.6 min.", "Its runs, timed or not, include those on the perfect crystal, and the semilocal search for the defect's structures."]}}